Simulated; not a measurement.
{"formula": "MnSnSb", "space_group": "Fmmm", "property": "relaxed structure and formation energy", "method": {"name": "r²SCAN", "program": "our DFT code", "known_error": "On magnetic metals in our tests, it missed measured formation enthalpies by 0.08 eV per atom and volumes by 2% on average. Its competing phases and elements may have used any of our builds. Put on one zero, their energies agreed within 0.13 meV per atom in nine of ten, but about one magnetic run in fifty ended in another state."}, "notes": ["A learned potential took the relaxation's first steps, and DFT finished it. No distortion of lower symmetry was looked for, except any that an order of spins or orbitals brings, so the crystal may be unstable against one.", "The values with spin–orbit coupling rest on a further run, with no atom moved and the spins started along c. All the others leave it out.", "The hull is built from a list of measured and predicted phases of these elements, in the same method. Most of those were relaxed by a learned potential and then loosely by DFT, which in a few left the potential's cell as it was.", "In our tests the cohesive energies of 22 transition metals missed by 0.4 eV per atom on average, and a compound carries its elements' errors in proportion.", "The states at the Fermi level are averaged over about 0.1 eV.", "Our list of phases has no other structure of this formula, so none was compared.", "r²SCAN puts grey tin, the reference for Sn, about 0.1 eV per atom too far below white tin, the metal (against the real difference in Mehl et al., arXiv:2010.07168). So a metal's formation energy can be about 0.1 eV too high for each Sn atom, as our fit to measured intermetallics also finds, with a wide scatter. That changes its energy above the hull only where elemental Sn is a competing phase.", "r²SCAN can give a metal moments that are too large, or that the real one lacks, and can choose the wrong order.", "r²SCAN's large moments on Mn made several metals' volumes over 5% too large in our tests."], "caution": "Some of these results are doubtful; see the notes after them.", "structure": {"cell": {"a": 5.825, "b": 9.179, "c": 9.712}, "sites": [["Mn", "8f", 0.25, 0.25, 0.25], ["Sn", "8h", 0, 0.1649, 0], ["Sb", "8i", 0, 0, 0.3403]], "relaxed_in": "r²SCAN", "before_relaxation": {"source": "a calculated one, made by putting other elements into a structure from the Materials Project or the Crystallography Open Database and relaxing it with the learned potential PET-OMat", "space_group": "Fmmm", "cell": {"a": 5.403, "b": 9.179, "c": 9.423}, "sites": [["Mn", "8f", 0.25, 0.25, 0.25], ["Sn", "8h", 0, 0.1627, 0], ["Sb", "8i", 0, 0, 0.3381]]}}, "values": {"formation_energy_eV_per_atom": 0.018, "energy_above_hull_meV_per_atom": 175, "cohesive_energy_eV_per_atom": 2.99, "band_gap_eV": 0.0, "states_at_fermi_level_per_eV_per_atom": 0.49, "unenhanced_sommerfeld_coefficient_mJ_per_K2_per_mol_of_atoms": 1.16, "density_g_per_cm3": 7.56, "volume_Å3_per_atom": 21.64, "magnetic_order": "antiferromagnetic", "kind_of_order_is_decided_in_this_method": true, "net_moment_μB_per_formula_unit": 0.0, "formation_energy_with_spin_orbit_eV_per_atom": 0.021, "band_gap_with_spin_orbit_eV": 0.0, "states_at_fermi_level_with_spin_orbit_per_eV_per_atom": 0.49, "dimensions_of_bonding": 3, "is_polar": false, "nearest_neighbours_Å": {"Mn–Sb": 2.86, "Mn–Sn": 2.94}, "neighbours": {"Mn": "4 Sb at 2.86 Å, 2 Mn at 2.91 Å and 4 Sn at 2.94 Å", "Sn": "4 Mn at 2.94 Å, 3 Sn (1 at 3.03 and 2 at 3.30 Å) and 8 Sb (2 at 3.44, 4 at 3.63 and 2 at 3.64 Å)", "Sb": "4 Mn at 2.86 Å, 3 Sb (1 at 3.10 and 2 at 3.40 Å) and 8 Sn (2 at 3.44, 4 at 3.63 and 2 at 3.64 Å)"}, "lowest_mixture_of_other_formulas": [{"formula": "MnSb", "space_group": "P6_3/mmc", "share_of_atoms": 0.667, "formation_energy_eV_per_atom": -0.235, "structure_is_from": "the Materials Project"}, {"formula": "Sn", "share_of_atoms": 0.333}], "energy_above_that_mixture_meV_per_atom": 175}, "repeats": [{"of": "relaxation and ground state", "report": ["VASP relaxed MnSnSb again in r²SCAN, from our DFT code's structure but with its own starting spins, with VASP's own PAW files and energies of the elements. Our DFT code's values are in brackets.", "It has space group Fmmm, with a = 5.845 Å (5.825 Å), b = 9.187 Å (9.179 Å), c = 9.727 Å (9.712 Å), and no atom shifted by more than 0.006 Å within the cell.", "Formation energy: 0.020 eV per atom (0.018).", "Volume: 21.76 Å³ per atom (21.64).", "Gap: 0.00 eV (0.00).", "Net moment: 0.00 μB per formula unit (0.00).", "Largest site moment: 3.79 μB (3.76).", "Magnetism: antiferromagnetic, with no net moment. Spins are opposed in all of the Mn–Mn pairs at 2.92 Å. The spins form alternating (111) layers, 2.2 Å apart. The moments within atomic spheres, whose radii are about 0.4 of each atom's shortest bond and so grow with it, are Mn ±3.79 μB.", "This is the lowest state found from ten collinear starts. On the structure relaxed from parallel spins, rougher runs with fewer k-points give the states these energies in meV per Mn, by the share of Mn–Mn pairs that are opposed: this order (all at 2.83 Å, all at 4.69 Å and all at 4.91 Å), −26; none at 2.83 Å, none at 4.69 Å and all at 4.91 Å, −7.2; parallel, 0; none at 2.83 Å, all at 4.69 Å and none at 4.91 Å, +27. With each relaxed and with the full k-points, this state lies 42 meV per Mn below parallel spins. The list leaves out further states, from +33 up."], "run_times": {"this_calculation": ["The learned potential PET-OMat, finite-difference Hessian to precondition DFT's relaxation, 5 runs: from 11 s to 12 s (both of those: 6 atoms) on 4 vCPUs (AMD EPYC), summing to 57 s."]}}], "notes_on_the_results": {"notes": ["The formation energy is relative to antiferromagnetic δ-Mn (lower in r²SCAN than its usual form), grey Sn and rhombohedral Sb.", "Against the structure on which the magnetic orders were first compared, the lowest one's relaxation strains the crystal by up to 3.6%."]}, "run_times": {"relaxation_and_ground_state": ["Our DFT code, r²SCAN single point, 15 runs (spin-polarised): from 6 s (6 atoms, 105 k-points) to 28 s (12 atoms, 180 k-points, light settings) on 4 vCPUs, summing to 3.8 min.", "Our DFT code, r²SCAN single point, 4 runs (spin-polarised): from 7 s to 17 s (both of those: 12 atoms, 180 k-points, light settings) on 16 vCPUs, summing to 48 s.", "Our DFT code, r²SCAN relaxation, 3 runs (spin-polarised): from 23 s (6 atoms, 7×7×7 k-mesh, 7 steps) to 53 s (12 atoms, 160 k-points, 7 steps) on 4 vCPUs, summing to 1.7 min.", "Our DFT code, r²SCAN relaxation (6 atoms, 9×9×9 k-mesh, spin-polarised, 6 steps): 51 s on 16 vCPUs (Intel Xeon).", "Our DFT code, r²SCAN single point with band energies (6 atoms, 9×9×9 k-mesh, bands at 280 k-points, spin-polarised): 1.9 min on 4 vCPUs (Intel Xeon 6975P-C).", "Our DFT code, r²SCAN single point with density of states (6 atoms, 189 k-points, 1,512-point k-mesh for the density of states, spin-polarised): 44 s on 4 vCPUs (Intel Xeon 6975P-C).", "Our DFT code, r²SCAN+SOC single point with density of states (6 atoms, 189 k-points, 1,512-point k-mesh for the density of states): 16 s on one H100 GPU.", "Together these used 59 vCPU-minutes and 16 s of an H100."]}}